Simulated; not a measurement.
{"formula": "Y5Ag", "space_group": "C2/m", "property": "Bader charges", "method": {"name": "r²SCAN, with Bader's analysis of the density", "program": "our DFT code", "known_error": "In our tests on over 100 crystals, our DFT code's and VASP's mean charges of an element differed by 0.01 e in the median, and by about 0.3 e at most, in perchlorates, where our DFT code's match a calculation with all the electrons."}, "notes": ["A Bader charge is not an oxidation state: in a salt it's usually smaller, and in an alloy it also counts how the atoms share the space.", "Our own script averages the atoms' charges, and gives any maximum of the density on a bond between two like atoms of a non-metal or metalloid to those atoms.", "Electrons between the atoms, as in an electride, count as an atom's unless the density has a maximum there.", "The remaining notes are on the crystal's structure and ground state.", "r²SCAN can give a metal moments that are too large, or that the real one lacks, and can choose the wrong order."], "caution": "Some of these results are doubtful; see the notes after them.", "values": {"mean_charges_e": {"Y": null, "Ag": -2.02}, "mean_basin_volumes_Å3": {"Y": 28.3, "Ag": 35.7}, "electrons_outside_the_atoms_per_formula_unit": null}, "structure": {"cell": {"a": 12.352, "b": 3.698, "c": 8.66, "beta": 112.72}, "sites": [["Y", "2a", 0, 0, 0], ["Y", "4i", 0.3283, 0, 0.1999], ["Y", "4i", 0.3609, 0, 0.6365], ["Ag", "2c", 0, 0, 0.5]], "relaxed_in": "r²SCAN", "starting_structure": "a calculated one from the Alexandria database"}, "ground_state": {"method": "r²SCAN", "program": "our DFT code", "energy_above_hull_meV_per_atom": 61, "magnetic_order": "ferromagnetic"}, "notes_on_the_results": {"notes": ["The density has maxima away from the nuclei, whose 0.54 electrons per formula unit belong to no atom.", "Some are so faint that a small change of the density could remove them. Y has +0.51 e with them and about +0.40 without, so its charge is not settled.", "The basins leave out 3% of the cell, where the density is under 0.001 electrons per bohr³ or belongs to no atom.", "The remaining notes are on the crystal's structure and ground state.", "Another structure of this formula, one from Alexandria in space group P4/mmm, lies 12 meV per atom below the crystal."]}, "run_times": {"this_property": ["Our DFT code, r²SCAN single point with Bader charges, 2 runs (6 atoms, 600 k-points, spin-polarised): 38 to 71 s each on 16 vCPUs."]}}